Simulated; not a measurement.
{"formula": "MnPd8Ga2", "space_group": "C2/m", "property": "magnetic ground state among collinear orders", "method": {"name": "r²SCAN", "program": "dft", "known_error": "On metals of V to Ni other than oxides and halides in our tests, it told rightly whether a magnet has a net moment or is an antiferromagnet in 82 of 96, made strong magnets' net moments 14% too large on average, and gave moments to 13 of 22 that have no magnetic order. Its competing phases and elements may have used any of our builds. Put on one zero, their energies agreed within 0.13 meV per atom in nine of ten, but about one magnetic run in fifty ended in another state."}, "notes": ["The moments are spins alone, and a site's is that within a sphere whose radius is about 0.4 of its atom's shortest bond.", "A label such as Pd1 counts that element's sites, in the structure's order.", "Plain r²SCAN's moments in the antiferromagnetic metals that we tested were about right where the measured ones are large, but 1 to 2 μB too high where those are about 2 μB or less. Plain r²SCAN also gives moments, small or large, to many metals that have no magnetic order."], "caution": "Some of these results are doubtful; see the notes after them.", "structure": {"cell": {"a": 13.572, "b": 4.075, "c": 6.276, "beta": 110.3}, "sites": [["Mn", "2a", 0, 0, 0], ["Pd", "4i", 0.104, 0, 0.4667], ["Pd", "4i", 0.177, 0, 0.9304], ["Pd", "4i", 0.3467, 0, 0.7819], ["Pd", "4i", 0.4598, 0, 0.2682], ["Ga", "4i", 0.284, 0, 0.3409]], "relaxed_in": "r²SCAN", "starting_structure": "a calculated one from the Alexandria database"}, "values": {"magnetic_order": "antiferromagnetic", "kind_of_order_is_decided_in_this_method": true, "net_moment_μB_per_formula_unit": 0.0, "site_moments_μB": {"Mn": [4.16, -4.16], "Pd1": [0.03, -0.03], "Pd2": [0.05, -0.05], "Pd3": [0.03, -0.03]}, "list_of_orders": [{"order": "the ground state's order (spins opposed in none of the Mn–Mn pairs at 4.08 Å, all at 6.27 Å and all at 7.09 Å)", "energy_meV_per_magnetic_atom": -21}, {"order": "spins opposed in all of the Mn–Mn pairs at 4.08 Å, none at 6.27 Å and half at 7.09 Å", "energy_meV_per_magnetic_atom": -15.4}, {"order": "spins opposed in none of the Mn–Mn pairs at 4.08 Å, none at 6.27 Å and all at 7.09 Å", "energy_meV_per_magnetic_atom": -15.1}, {"order": "spins opposed in none of the Mn–Mn pairs at 4.08 Å, all at 6.27 Å and none at 7.09 Å", "energy_meV_per_magnetic_atom": -15.0}, {"order": "parallel spins", "energy_meV_per_magnetic_atom": 0}]}, "ground_state": {"method": "r²SCAN", "program": "dft", "energy_above_hull_meV_per_atom": 34}, "notes_on_the_results": {"notes": ["By their coarse meshes of k-points, the list's energies can be several meV off.", "Spins are parallel out to 4.07 Å, and opposed in all of the Mn–Mn pairs at 6.28 Å and in all at 7.09 Å.", "This is the lowest state found from six collinear starts. The list's distances and energies, per Mn, are from rougher runs with fewer k-points, on the structure relaxed from parallel spins. With the two compared states relaxed and with the full k-points, this state lies 23 meV per Mn below parallel spins. The list leaves out further states, from −10.9 up."]}}